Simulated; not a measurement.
{"formula": "C44H28", "space_group": "P-1", "property": "relaxed structure and formation energy", "method": {"name": "r²SCAN+rVV10", "program": "dft", "known_error": "On molecular and organic crystals with hydrogen in our tests, none with a Hubbard U, it put 14 formation energies 0.1 eV per atom below their measured enthalpies, and made volumes 5% too small, on average. Its competing phases and elements may have used any of our builds. Put on one zero, their energies agreed within 0.13 meV per atom in nine of ten, but about one magnetic run in fifty ended in another state."}, "notes": ["The hull is built from a list of measured and predicted phases of these elements, in the same method. Most of those were relaxed by a learned potential and then loosely by DFT, which in a few left the potential's cell as it was.", "The formation energy leaves out zero-point energy, which matters with so much hydrogen.", "The cohesive energy is relative to free atoms, and not to free molecules.", "An organic compound can lie far above the hull and still keep, since its bonds change only over high barriers.", "The groups are judged by their atoms' distances, and leave out bonds to metals.", "A label such as C1 counts that element's sites, in the structure's order.", "The formation energy is relative to graphite and H₂ molecules.", "Our list of phases has no other structure of this formula, so none was compared."], "caution": "Some of these results are doubtful; see the notes after them.", "values": {"formation_energy_eV_per_atom": 0.05, "energy_above_hull_meV_per_atom": 176, "cohesive_energy_eV_per_atom": 5.57, "band_gap_eV": 1.08, "gap_is_direct": true, "least_direct_gap_eV": 1.08, "density_g_per_cm3": 1.36, "volume_Å3_per_atom": 9.44, "magnetic_order": "none", "covalent_groups_of_non_metals_per_formula_unit": {"C44H28": 1}, "dimensions_of_bonding": 0, "is_polar": false, "nearest_neighbours_Å": {"C–H": 1.08, "C–C": 1.37}, "neighbours": {"C1, C2, C3, C4, C5, C7, C8, C9, C10, C11, C14, C16, C19 and C21": "1 H at 1.08 to 1.09 Å and 2 C at 1.39 to 1.40 Å (C–C–C 119 to 122°)", "C6, C12, C13, C15, C17, C18, C20 and C22": "3 C at 1.37 to 1.48 Å", "H1, H2, H3, H4, H5, H6, H7, H8, H9, H10, H11, H12, H13 and H14": "1 C at 1.08 to 1.09 Å"}, "lowest_mixture_of_other_formulas": [{"formula": "C", "share_of_atoms": 0.514}, {"formula": "CH4", "space_group": "I-43m", "share_of_atoms": 0.486, "formation_energy_eV_per_atom": -0.258, "structure_is_from": "the Materials Project"}], "energy_above_that_mixture_meV_per_atom": 176}, "measured": ["Measured at 200 K: a = 7.597 Å, b = 8.999 Å, c = 11.034 Å, α = 78.93°, β = 75.81° and γ = 83.41° (Lo et al., Organic Chemistry Frontiers, 2017; COD 1553600). The relaxed volume is 5.0% smaller. In the measured cell, the relaxed fractional coordinates put every atom but H within 0.12 Å of its measured place, and every H within 0.28 Å. A measured place of H is often rough, above all where it was found with X-rays, which hardly see H and put it too near the atom that it is bonded to.", "Measured: optical gap 1.84 eV (single crystal, 20 K, transmission EELS).", "Measured: optical gap 1.78 eV (10 K, reflectance and transmission).", "Measured: volume 9.68 Å³/atom (293 K, diffraction).", "Measured: volume 9.94 Å³/atom (200 K, diffraction)."], "structure": {"cell": {"a": 7.447, "b": 8.944, "c": 10.816, "alpha": 79.21, "beta": 74.28, "gamma": 83.75}, "sites": [["C", "2i", 0.0195, 0.1315, 0.3701], ["C", "2i", 0.0342, 0.9501, 0.8163], ["C", "2i", 0.0646, 0.0348, 0.2777], ["C", "2i", 0.1241, 0.7558, 0.6329], ["C", "2i", 0.1408, 0.3458, 0.6994], ["C", "2i", 0.181, 0.8385, 0.8193], ["C", "2i", 0.2139, 0.5419, 0.0166], ["C", "2i", 0.2101, 0.2649, 0.801], ["C", "2i", 0.2228, 0.3205, 0.5727], ["C", "2i", 0.2219, 0.7395, 0.7278], ["C", "2i", 0.2315, 0.4228, 0.1163], ["C", "2i", 0.2846, 0.8202, 0.9193], ["C", "2i", 0.289, 0.6795, 0.0103], ["C", "2i", 0.3197, 0.4434, 0.2098], ["C", "2i", 0.3603, 0.1571, 0.7778], ["C", "2i", 0.3727, 0.2133, 0.5486], ["C", "2i", 0.3861, 0.9242, 0.9501], ["C", "2i", 0.3852, 0.6992, 0.1024], ["C", "2i", 0.3961, 0.5811, 0.2045], ["C", "2i", 0.4328, 0.076, 0.8886], ["C", "2i", 0.4412, 0.1316, 0.6507], ["C", "2i", 0.4547, 0.8519, 0.0624], ["H", "2i", 0.0029, 0.9748, 0.1118], ["H", "2i", 0.023, 0.4279, 0.7196], ["H", "2i", 0.0953, 0.119, 0.4443], ["H", "2i", 0.1453, 0.5278, 0.9434], ["H", "2i", 0.1605, 0.6799, 0.5612], ["H", "2i", 0.1461, 0.2834, 0.9002], ["H", "2i", 0.1765, 0.9465, 0.2786], ["H", "2i", 0.1765, 0.3136, 0.1223], ["H", "2i", 0.1695, 0.384, 0.4929], ["H", "2i", 0.3329, 0.6507, 0.7304], ["H", "2i", 0.3303, 0.3494, 0.2873], ["H", "2i", 0.4385, 0.193, 0.4502], ["H", "2i", 0.4644, 0.5934, 0.2783], ["H", "2i", 0.4415, 0.9516, 0.3686]], "relaxed_in": "r²SCAN+rVV10", "before_relaxation": {"source": "a measured one from the Crystallography Open Database", "space_group": "P-1", "cell": {"a": 7.597, "b": 8.999, "c": 11.034, "alpha": 78.93, "beta": 75.81, "gamma": 83.41}, "sites": [["C", "2i", 0.0216, 0.1266, 0.3633], ["C", "2i", 0.032, 0.9496, 0.8197], ["C", "2i", 0.0686, 0.0355, 0.2717], ["C", "2i", 0.1245, 0.7678, 0.6358], ["C", "2i", 0.1447, 0.345, 0.6965], ["C", "2i", 0.1802, 0.8447, 0.8203], ["C", "2i", 0.2121, 0.5494, 0.0172], ["C", "2i", 0.2127, 0.2659, 0.7975], ["C", "2i", 0.2242, 0.3182, 0.5754], ["C", "2i", 0.2239, 0.7522, 0.728], ["C", "2i", 0.2291, 0.4311, 0.1153], ["C", "2i", 0.286, 0.8252, 0.9196], ["C", "2i", 0.2894, 0.6834, 0.0105], ["C", "2i", 0.3203, 0.4476, 0.2056], ["C", "2i", 0.3591, 0.1588, 0.7794], ["C", "2i", 0.3691, 0.2119, 0.5561], ["C", "2i", 0.3875, 0.9257, 0.95], ["C", "2i", 0.3875, 0.6997, 0.0998], ["C", "2i", 0.4, 0.582, 0.1994], ["C", "2i", 0.4322, 0.0785, 0.8901], ["C", "2i", 0.4371, 0.1321, 0.6572], ["C", "2i", 0.4569, 0.8523, 0.0609], ["H", "2i", 0.0013, 0.9876, 0.1171], ["H", "2i", 0.0437, 0.4175, 0.7104], ["H", "2i", 0.0903, 0.1165, 0.4261], ["H", "2i", 0.1483, 0.5388, 0.9556], ["H", "2i", 0.1574, 0.7057, 0.5721], ["H", "2i", 0.1584, 0.2852, 0.8807], ["H", "2i", 0.1696, 0.9627, 0.2711], ["H", "2i", 0.1779, 0.3379, 0.1206], ["H", "2i", 0.179, 0.373, 0.5054], ["H", "2i", 0.3229, 0.6774, 0.7282], ["H", "2i", 0.3289, 0.3659, 0.2732], ["H", "2i", 0.423, 0.1931, 0.4727], ["H", "2i", 0.4616, 0.5925, 0.2622], ["H", "2i", 0.4627, 0.9409, 0.3571]]}}, "notes_on_the_results": {"notes": ["DFT reaches this structure both by itself and after a learned potential has taken the relaxation's first steps. No distortion of lower symmetry was looked for, except any that an order of spins or orbitals brings, so the crystal may be unstable against one.", "Its volume ends 5% smaller than in the measured structure from which it began. The calculation leaves out thermal and zero-point expansion.", "The strongest bonds, judged by their lengths, form separate C₄₄H₂₈ groups, and the shortest contact between those is H–H at 2.24 Å. Between atoms other than H it is C–C at 3.28 Å.", "No moments survive from a start with parallel spins.", "The band gap is direct, at Γ.", "In our tests on crystals of molecules, so narrow a gap in r²SCAN+rVV10 was typically 25 to 40% narrower than HSE06's, which may itself be too narrow."]}, "run_times": {"relaxation_and_ground_state": ["The learned potential PET-MAD, first guess at the structure, which DFT may not use (72 atoms): 44 s on 4 vCPUs (AMD EPYC).", "r²SCAN+rVV10 single point, 2 runs (72 atoms, 18 k-points, spin-polarised): 23 to 26 s each on 16 vCPUs (Intel Xeon).", "r²SCAN+rVV10 relaxation, 4 runs (72 atoms): from 10 s (18 k-points, 2 steps) to 35 s (60 k-points, 2 steps) on 16 vCPUs, summing to 97 s.", "r²SCAN+rVV10 single point with band energies, 2 runs (72 atoms, 18 k-points): 20 s (bands at 7 k-points) and 45 s (bands at 94 k-points) on 16 vCPUs (Intel Xeon).", "Together these used 59 vCPU-minutes."]}}